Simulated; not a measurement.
{"formula": "Rb2AgLuCl6", "space_group": "Fm-3m", "property": "band gap", "method": {"name": "HSE06, without phonons or spin–orbit coupling, but for the values that name the coupling", "program": "dft"}, "values": {"band_gap_eV": 5.12, "gap_type": "indirect", "valence_top_at": "L", "conduction_bottom_at": "Γ", "least_direct_gap_eV": 5.68, "least_direct_gap_at": "Γ", "band_gap_with_spin_orbit_eV": 5.07}, "structure": {"cell": {"a": 10.451}, "sites": [["Rb", "8c", 0.25, 0.25, 0.25], ["Ag", "4a", 0, 0, 0], ["Lu", "4b", 0.5, 0.5, 0.5], ["Cl", "24e", 0.2554, 0, 0]], "relaxed_in": "r²SCAN+rVV10", "starting_structure": "a calculated one from the Materials Project"}, "ground_state": {"method": "r²SCAN+rVV10", "program": "dft", "energy_above_hull_meV_per_atom": 6, "band_gap_eV": 4.16, "magnetic_order": "none"}, "notes_on_the_results": {"notes": ["The gap with spin–orbit coupling is HSE06's, less the 0.05 eV that the coupling takes from the gap in r²SCAN on this structure."], "on_the_method": {"known_error": "In our tests on ten ionic halides to which it gave 4 to 6 eV, HSE06 was 1.1 to 2.6 eV narrower than the measured band gap."}}, "run_times": {"this_property": ["HSE06 single point with band energies (10 atoms, 16 k-points, bands at 2 k-points): 11 s on 16 vCPUs (Intel Xeon).", "r²SCAN single point, 2 runs (10 atoms): 6 s (3×3×3 k-mesh) and 11 s (5×5×5 k-mesh) on 4 vCPUs (Intel Xeon).", "r²SCAN single point with band energies, 3 runs (10 atoms, 3×3×3 k-mesh): from 6 s (bands at 5 k-points) to 8 s (bands at 21 k-points) on 4 vCPUs (Intel Xeon), summing to 21 s.", "r²SCAN+SOC single point with band energies (10 atoms, 3×3×3 k-mesh, with a search for the band edges over many further k-points): 8 s on 16 vCPUs (Intel Xeon).", "Together these used 7.6 vCPU-minutes.", "Of these, the runs added for a study of the band edges with spin–orbit coupling (methods run: r²SCAN, r²SCAN+SOC) used 4.7 vCPU-minutes.", "A calculation may also rest on runs that weren't added for it."]}}